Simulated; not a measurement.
{"formula": "Mg7Si4O14(OH)2", "space_group": "C2", "property": "the elastic constants, and the bulk, shear and Young's moduli", "method": {"name": "small strains, starting from the crystal as relaxed in vdW-DF-cx", "program": "VASP 6.6.1", "run_in": "vdW-DF-cx", "as_run": ["VASP strained the relaxed crystal, in vdW-DF-cx."], "by_quantity": ["elastic constant C₁₁, elastic constant C₁₂, elastic constant C₁₃, elastic constant C₃₃, elastic constant C₄₄, elastic constant C₆₆: vdW-DF-cx; in the model cell's axes, which needn't be the real crystal's"], "in_general": "The cell is strained slightly along each independent direction, its atoms are relaxed, and the elastic constants are read from the stresses, in the ground state's own method and magnetic order. The moduli are Hill's means for a dense polycrystal at 0 K. They say how a perfect crystal gives at first, and nothing of when it yields or breaks. Our DFT code, VASP or ABINIT gives the forces and stresses, and our own scripts fit the constants to them. Outside our DFT code they also relax the atoms, and they correct VASP's stress for its cutoff.", "caveats": ["Real hydrous wadsleyite has its Mg vacancies mostly on one site, at random, with H on the O beside them. This is an ordered model of it."]}, "notes": ["VASP strained the relaxed crystal, in vdW-DF-cx."], "structure": {"cell": {"a": 10.251, "b": 11.655, "c": 5.694, "beta": 126.52}, "sites": [["Mg", "2a", 0, 0, 0], ["Mg", "2a", 0, 0.2675, 0], ["Mg", "2b", 0, -0.0087, 0.5], ["Mg", "4c", 0.221, 0.6333, 0.9799], ["Mg", "4c", 0.2273, 0.3773, -0.053], ["H", "4c", 0.0698, 0.1688, 0.4155], ["Si", "4c", 0.1373, 0.5043, 0.3813], ["Si", "4c", 0.1341, 0.7604, 0.3893], ["O", "4c", 0.0109, 0.3988, 0.2525], ["O", "4c", 0.0034, 0.8681, 0.2513], ["O", "4c", 0.0173, 0.1284, 0.7663], ["O", "4c", 0.0338, 0.6319, 0.2859], ["O", "4c", 0.2491, 0.506, 0.2585], ["O", "4c", 0.2517, 0.5085, 0.7442], ["O", "4c", 0.2435, 0.7528, 0.2683], ["O", "4c", 0.2474, 0.759, 0.7512]], "relaxed_in": "vdW-DF-cx", "starting_structure": "a guess, made by putting two H in place of one Mg in eight in wadsleyite from the Crystallography Open Database"}, "values": {"bulk_modulus_in_GPa": 137, "shear_modulus_in_GPa": 89, "Young's_modulus_in_GPa": 219}, "notes_on_the_results": {"notes": ["Elastic constants in GPa (atoms relaxed under strains of about 1%, x along a and y in the plane of a and b): C₁₁ = 247, C₁₂ = 63.2, C₁₃ = 84.9, C₂₂ = 280, C₂₃ = 70.6, C₃₃ = 269, C₄₄ = 86.1, C₅₅ = 89.7, C₆₆ = 80.4, C₁₅ = −20.0, C₂₅ = 11.8, C₃₅ = −12.4, C₄₆ = 1.5.", "A polycrystal, by Hill's mean: bulk modulus 137 GPa, shear modulus 88.8 GPa, Young's modulus 219 GPa, Poisson's ratio 0.23."]}, "run_times": {"this_calculation": ["The learned potential PET-OMat, finite-difference Hessian to precondition DFT's relaxation, 9 runs (29 atoms): 19 to 40 s each on 4 vCPUs (AMD EPYC), summing to 4.5 min.", "VASP, vdW-DF-cx relaxation in a fixed cell for the elastic constants, 9 runs (29 atoms, 72 k-points): from 3.3 min (2 steps) to 15 min (4 steps) on 32 vCPUs, summing to 67 min.", "Together these used 36 vCPU-hours."]}}